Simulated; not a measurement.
{"formula": "Rb4HgP2S8", "space_group": "P-1", "property": "spin–orbit splittings at the band edges", "method": {"name": "r²SCAN with spin–orbit coupling", "program": "dft", "known_error": "In our tests on 11 semiconductors with no atom heavier than tellurium, r²SCAN's split-off energies were typically 5% under the measured ones (in Carrier and Wei, arXiv:cond-mat/0403409), while its gaps are usually too narrow, and its spin splittings have had only one test against measurement (Sakano et al., arXiv:1205.3005)."}, "notes": ["The bands, and so the gap, were made self-consistent with spin–orbit coupling, with no atom moved.", "The crystal has an inversion, which with time reversal keeps every level twofold, so no band's spins are split.", "Coordinates of k are in the reciprocal axes of the conventional cell.", "The remaining notes are on the crystal's structure and ground state.", "The gap in r²SCAN+rVV10 is typically 20 to 30% too narrow, by our tests."], "structure": {"cell": {"a": 6.653, "b": 6.879, "c": 9.191, "alpha": 97.29, "beta": 91.86, "gamma": 92.92}, "sites": [["Rb", "2i", 0.1929, 0.2594, 0.4709], ["Rb", "2i", 0.3881, 0.6822, 0.1559], ["Hg", "1a", 0, 0, 0], ["P", "2i", 0.297, 0.7772, 0.7358], ["S", "2i", 0.1258, 0.5668, 0.8151], ["S", "2i", 0.1497, 0.0482, 0.7775], ["S", "2i", 0.3061, 0.7508, 0.5141], ["S", "2i", 0.4275, 0.1904, 0.1622]], "relaxed_in": "r²SCAN+rVV10", "starting_structure": "a guess, made by putting other elements into another crystal's structure, and relaxing or resizing it with learned potentials"}, "values": {"r²SCAN_gap_without_the_coupling_eV": 2.51, "r²SCAN_gap_with_the_coupling_eV": 2.48, "valence_top_at": "zone-boundary point k = (0.5, 0, −0.5)", "conduction_bottom_at": "zone-boundary point k = (0.5, 0, −0.5)", "valence_spin_splitting_meV": 0, "valence_spin_splitting_coefficient_α_eV_Å": 0, "conduction_spin_splitting_meV": 0, "conduction_spin_splitting_coefficient_α_eV_Å": 0}, "ground_state": {"method": "r²SCAN+rVV10", "program": "dft", "energy_above_hull_meV_per_atom": 0, "magnetic_order": "none"}, "notes_on_the_results": {"notes": ["Without the coupling, neither edge is a threefold level that lies clear of the other bands, so no split-off energy is given."]}, "run_times": {"this_property": ["r²SCAN single point (15 atoms, 24 k-points): 20 s on 4 vCPUs (Intel Xeon).", "r²SCAN single point (15 atoms, 96 k-points): 13 s on 16 vCPUs (Intel Xeon).", "r²SCAN single point with band energies, 3 runs (15 atoms, 24 k-points): from 9 s (bands at 30 k-points) to 25 s (bands at 114 k-points) on 16 vCPUs (Intel Xeon), summing to 49 s.", "r²SCAN+SOC single point with band energies (15 atoms, 24 k-points, with a search for the band edges over many further k-points): 20 s on 16 vCPUs (Intel Xeon).", "Together these used 23 vCPU-minutes."]}}